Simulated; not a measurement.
{"formula": "Ba3Sn2S7", "space_group": "P2_1/c", "property": "electronic permittivity and Born charges", "method": {"name": "HSE06 perturbation theory, with the ions held, on the structure from r²SCAN+rVV10", "program": "dft", "known_error": "In our tests of HSE06 on 19 crystals without moments, the electronic permittivity was typically 2% from the measured one, and at worst 35% too low."}, "notes": ["The indices and the reflectance, at normal incidence, hold well below the gap and above the vibrations, and the polarisability is by Clausius and Mossotti's relation. A single permittivity is a mean over directions, and the single index and the reflectance follow from the mean electronic permittivity. The principal indices are listed lowest first, and the birefringence is their spread.", "Tensors have x along a and y in the plane of a and b, and a Born tensor is that of the atom at its site's listed position, with a row for each direction of the field. An element's sites are numbered in the structure's order.", "The structure's stability wasn't tested in HSE06.", "The values leave out spin–orbit coupling.", "The remaining notes are on the crystal's structure and ground state.", "The gap in r²SCAN+rVV10 is typically 20 to 30% too narrow, by our tests."], "caution": "Some of these results are doubtful; see the notes after them.", "structure": {"cell": {"a": 11.081, "b": 6.77, "c": 18.745, "beta": 100.89}, "sites": [["Ba", "4e", 0.0115, 0.2204, 0.1079], ["Ba", "4e", 0.2416, 0.2227, 0.8342], ["Ba", "4e", 0.4411, 0.2289, 0.6103], ["Sn", "4e", 0.2247, 0.7018, 0.1957], ["Sn", "4e", 0.2945, 0.7021, 0.5032], ["S", "4e", 0.0453, 0.5623, 0.23], ["S", "4e", 0.1733, 0.5802, 0.0667], ["S", "4e", 0.1813, 0.1003, 0.989], ["S", "4e", 0.2524, 0.047, 0.1924], ["S", "4e", 0.2674, 0.6805, 0.8816], ["S", "4e", 0.4059, 0.5297, 0.2467], ["S", "4e", 0.5, 0.7256, 0.5614]], "relaxed_in": "r²SCAN+rVV10", "starting_structure": "a measured one from the Crystallography Open Database"}, "values": {"electronic_permittivity": 4.72, "refractive_index": 2.17, "principal_refractive_indices": [2.158, 2.17, 2.192], "birefringence": 0.034, "reflectance_below_the_gap": 0.137, "electronic_polarisability_Å3_per_formula_unit": 45.6, "electronic_permittivity_tensor": [[4.72, 0, -0.04], [0, 4.66, 0], [-0.04, 0, 4.79]], "born_charges_e": [{"site": "Ba1", "mean": 2.74, "tensor": [[3.19, 0.27, -0.04], [-0.25, 2.39, 0.2], [0.32, 0.02, 2.66]]}, {"site": "Ba2", "mean": 2.77, "tensor": [[2.47, -0.14, 0.46], [0.11, 2.86, -0.3], [0.12, 0.23, 2.97]]}, {"site": "Ba3", "mean": 2.68, "tensor": [[2.73, 0.15, -0.29], [-0.1, 2.67, -0.1], [-0.35, 0.03, 2.63]]}, {"site": "Sn1", "mean": 3.04, "tensor": [[2.69, -0.03, -0.39], [0.02, 3.0, -0.28], [0.06, 0.24, 3.44]]}, {"site": "Sn2", "mean": 2.88, "tensor": [[2.96, -0.03, -0.02], [-0.03, 2.5, 0.17], [-0.42, 0.41, 3.17]]}, {"site": "S1", "mean": -2.07, "tensor": [[-2.37, -0.01, 0.2], [0.04, -1.75, 0.02], [0.11, -0.07, -2.09]]}, {"site": "S2", "mean": -2.14, "tensor": [[-1.78, -0.53, 0.45], [-0.54, -1.88, 0.34], [0.36, 0.33, -2.77]]}, {"site": "S3", "mean": -1.95, "tensor": [[-1.96, 0.16, 0.01], [0.32, -1.98, 0.06], [0.03, -0.06, -1.92]]}, {"site": "S4", "mean": -2.1, "tensor": [[-1.77, 0.06, 0.15], [0.07, -2.65, 0.09], [0.1, 0.06, -1.87]]}, {"site": "S5", "mean": -2.04, "tensor": [[-1.98, 0.11, 0.03], [0.07, -1.78, -0.38], [0.09, -0.45, -2.35]]}, {"site": "S6", "mean": -1.89, "tensor": [[-1.76, 0.18, -0.08], [0.1, -1.82, -0.07], [-0.03, -0.11, -2.08]]}, {"site": "S7", "mean": -1.92, "tensor": [[-2.41, 0.02, -0.48], [0.09, -1.58, 0.04], [-0.39, -0.02, -1.78]]}]}, "ground_state": {"method": "r²SCAN+rVV10", "program": "dft", "energy_above_hull_meV_per_atom": 9, "magnetic_order": "none"}, "notes_on_the_results": {"notes": ["Those differ slightly, which adds to the error of any difference between the runs, and can by itself fail a check.", "The field's k-mesh was a little too coarse. So HSE06's response is corrected by two thirds of the change that r²SCAN shows from that mesh to a converged one, since HSE06's electronic permittivity changed by about that share in our tests. Uncorrected, the mean electronic permittivity is 4.65."]}, "run_times": {"this_property": ["HSE06 single point (48 atoms, 4 k-points): 79 s on 16 vCPUs (Intel Xeon).", "HSE06 DFPT permittivity and Born charges with their ground state (48 atoms, 4 k-points): 71 min on 32 vCPUs (Intel Xeon).", "r²SCAN DFPT permittivity and Born charges with their ground state (48 atoms, 4 k-points): 11 min on 16 vCPUs (Intel Xeon).", "r²SCAN DFPT permittivity and Born charges with their ground state (48 atoms, 12 k-points, further k-points of its own for the field's response): 74 s on 16 vCPUs (Intel Xeon).", "Together these used 41 vCPU-hours."]}}